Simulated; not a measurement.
{"formula": "Tl3Y2PuS6", "space_group": "C2/m", "property": "orbital make-up of the electronic states", "method": {"name": "r²SCAN+rVV10, with Löwdin's projections of the states", "program": "our DFT code", "known_error": "In our tests on 61 crystals, our DFT code and VASP agreed within 0.05 eV on a centre and 1 point on a share nine times in ten, but another choice of orbitals often changes a share by 10 to 60% of itself, and typically moves a centre by 0.1 eV, or by 0.3 for an early metal's d and 0.7 for a metal's p."}, "notes": ["Our DFT code projects the states on free atoms' orbitals, made orthogonal by Löwdin's method, and our own script averages over energy, so counts and shares are approximate.", "A shell's centre is the mean energy of the middle 80% of its filled states, over all its element's atoms, and its marks are the means around their 10% and 90% points. Its count includes its share of the bonds, so a formally empty shell has one too.", "Energies are from the valence-band top, and states are counted down to −12 eV, or −17 for Tl 6s, Tl 6p, Y 4d, Pu 6d and S 3p. A shell may have gaps between its marks, so its centre is a mean and needn't be a level. Weight in a distant band can pull a mark far out, and the centre too.", "In reality the 5f states of Pu are much changed by spin–orbit coupling and by correlation, which are left out, so their figures are only a rough guide.", "The shares of the highest filled and the lowest empty state are means over any states that are degenerate with them. Those within 0.3 eV can differ, since a flatter band nearby can outweigh that state.", "The rest of the states lies in shells that aren't named, such as most elements' outer s, or in no orbital, as between the atoms. Most metals' empty p shells aren't projected on, so their neighbours' counts and shares take in part of that weight.", "The d shells of Y and Pu are wide enough to take in part of the neighbours' states, so their weight in the filled states can be too high.", "These states are calculated without spin–orbit coupling, which would split Tl 6p.", "The remaining notes are on the crystal's structure and ground state.", "A partly filled 5f shell has several states in r²SCAN, and a calculation can end in one that is up to 0.1 eV per atom above the lowest, with another gap and another ranking of the magnetic orders.", "r²SCAN puts the filled 5f levels of plutonium too high and the empty ones too low, so the real gap may be much wider than r²SCAN's.", "With spin–orbit coupling a gap in r²SCAN+rVV10 is usually too narrow, so it needn't be nearer the real one than the gap without.", "r²SCAN+rVV10 can choose the wrong magnetic order, or give one to a crystal that really has none."], "caution": "The crystal's structure or ground state is in some doubt; see the notes after the results.", "structure": {"cell": {"a": 6.987, "b": 12.095, "c": 7.78, "beta": 107.38}, "sites": [["Tl", "2a", 0, 0, 0], ["Tl", "4g", 0, 0.3341, 0], ["Y", "4h", 0, 0.1667, 0.5], ["Pu", "2d", 0, 0.5, 0.5], ["S", "4i", 0.2284, 0, 0.7], ["S", "8j", 0.2363, 0.3308, 0.7012]], "relaxed_in": "r²SCAN+rVV10", "starting_structure": "a calculated one from the Alexandria database"}, "values": {"filled_shells": {"Tl 6s": {"electrons_per_atom": 1.9, "centre_eV": -4.82, "lower_mark_eV": -6.4, "upper_mark_eV": -1.6}, "Tl 6p": {"electrons_per_atom": 0.9, "centre_eV": null, "lower_mark_eV": null, "upper_mark_eV": -2.4}, "Y 4d": {"electrons_per_atom": 1.7, "centre_eV": null, "lower_mark_eV": null, "upper_mark_eV": -1.9}, "Pu 6d": {"electrons_per_atom": 2.1, "centre_eV": null, "lower_mark_eV": null, "upper_mark_eV": -2.2}, "Pu 5f": {"electrons_per_atom": 5.3, "centre_eV": -0.57, "lower_mark_eV": -2.1, "upper_mark_eV": 0.0}, "S 3p": {"electrons_per_atom": 4.7, "centre_eV": -2.86, "lower_mark_eV": -4.5, "upper_mark_eV": -1.7}}, "shares_within_0.3_eV_of_the_valence_band_top_percent": {"Pu 5f": 92, "S 3p": 5, "Y 4d": 1, "the rest": 1}, "shares_within_0.3_eV_of_the_conduction_band_bottom_percent": {"Pu 5f": 83, "S 3p": 7, "Y 4d": 4, "Tl 6p": 4, "the rest": 2}, "shares_of_the_highest_filled_state_percent": {"Pu 5f": 95, "S 3p": 4}, "shares_of_the_lowest_empty_state_percent": {"Pu 5f": 87, "Y 4d": 6, "S 3p": 4, "Tl 6p": 2, "the rest": 2}}, "ground_state": {"method": "r²SCAN+rVV10", "program": "our DFT code", "energy_above_hull_meV_per_atom": 0, "magnetic_order": "antiferromagnetic"}, "notes_on_the_results": {"notes": ["Part of Tl 6p lies far down, among the s bands, which pull its lower mark down to −12.7 eV, and can pull its centre too, which comes out at −5.07 eV, so neither is given as a value.", "Part of Y 4d lies far down, among the s bands, which pull its lower mark down to −12.2 eV, and can pull its centre too, which comes out at −4.05 eV, so neither is given as a value.", "Part of Pu 6d lies far down, among the s bands, which pull its lower mark down to −12.8 eV, and can pull its centre too, which comes out at −5.28 eV, so neither is given as a value.", "The remaining notes are on the crystal's structure and ground state.", "The ground state's moments on plutonium are the spins alone, without the orbital moments that spin–orbit coupling brings. The real moments on plutonium, and their order, may be quite different, or they may vanish.", "In its magnetic order, a distortion strains the crystal by up to 0.2% and shifts atoms by up to 0.02 Å, which is averaged out in the structure that is given."]}, "run_times": {"this_property": ["Our DFT code, r²SCAN+rVV10 single point with density of states (24 atoms, 60 k-points, 320-point k-mesh for the density of states, spin-polarised): 24 min on 16 vCPUs (Intel Xeon)."]}}